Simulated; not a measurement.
{"step": "SiHCl3* → SiHCl2* + Cl*", "face": "NiSi(111)", "about": "Part of a network of reactions for the thermal atomic layer deposition of NiSi on itself. The slab was cut from the crystal at rev-vdW-DF2's lattice (a = 5.156, b = 3.364, c = 5.600 Å), and is 8.2 Å thick, with its lowest 57% of atoms held and Ni and Si outermost. In rev-vdW-DF2 it had the lowest surface energy, by only 1 to 3%, of 39 endings of 9 low-index faces that aren't polar, each in its smallest cell, at chemical potentials midway between those of the film's equilibria with its two neighbouring solids. In rev-vdW-DF2's tests of this slab with Cl, CO and an adatom, a finer k-mesh than the energies' moved an energy of adsorption by up to 0.01 eV (0.8%), a wider cell (where the site was the same) by 0.009 eV (0.7%), and more held layers by 0.03 eV (2.3%), where the percentages are of those energies' mean size.", "method": "Plane-wave PAW DFT in our DFT code. rev-vdW-DF2 made the structures and vibrations, from starts that learned potentials proposed, and r²SCAN+rVV10, optB88-vdW and RPBE are single points on those structures. optB88-vdW is close kin to rev-vdW-DF2, so their agreement shows little, and RPBE has no dispersion, so it binds large fragments too weakly. A star marks what is adsorbed. Each fragment is alone in its cell on a clean face, where a film that grows is crowded and rough. Energies are electronic, with no zero-point energy unless they say so. The slab is Ni42Si48, with its lowest 51 atoms held, in a cell of 1.16 nm² by 25 Å, with a dipole correction. Its k-mesh is 2×2 shifted for structures and 3×3 shifted for energies, which are extrapolated from a Gaussian smearing of 0.2 eV. Each energy had a search for lower electronic states. rev-vdW-DF2's also tested for a magnet, and the other methods have spin only where it found one. Wavenumbers are with the slab held still, so by the reduced mass the stretch of a bond to one of its atoms is too low, by up to about half where that atom is much the lighter. Reactants and products are each at their lowest found, and apart, from runs that aren't among those timed here. For a metal complex that any cycle doses, a whole silane, H2, O2, O3 and N2O, that is only among the forms in which it lands from the gas. Free molecules and solids were relaxed in rev-vdW-DF2 too, in cells and meshes of their own, and each method has one cutoff for them and the slab. Atoms count as bonded within 1.22 times the sum of their covalent radii plus 0.1 Å, and hollows of different stacking aren't told apart.", "search": "The learned potential PET-MAD began 18 scans and 40 guesses with the bonds half made, and refined the lowest, which it also tried at 24 other places. Another learned potential climbed from 32 copies of the lowest tops. DFT tried 3 of the lowest paths, and a lower one may exist. Moves between sites and conformers are taken to be faster than the step. One calculator jumped between all these structures, which is the likely cause of any warning on its trajectory's energy.", "known_errors": ["Against 15 barriers of small molecules on Ru, Rh, Ir and NiAl, derived from measurements (three are those of functionals that match molecular beams, one of them RPBE), the mean absolute error was 0.41 eV (46% of the mean size) in rev-vdW-DF2, 0.50 (55%) in r²SCAN+rVV10, 0.35 (39%) in optB88-vdW and 0.16 (18%) in RPBE. On average rev-vdW-DF2 put the 7 from the gas 0.56 eV (77%) too low, the 5 splittings on the surface 0.29 eV (31%) too low and the 3 recombinations 0.28 eV (22%) too high. In rev-vdW-DF2, 29 differences between them of over 0.2 eV (0.87 on average) were 58% off, and 86% had the right sign. So rev-vdW-DF2 missed our pass mark (0.2 eV and 25%, with differences under 50% off and 85% right in sign). RPBE met it. Trends between faces are barely tested. No measured case had a halogen, a precursor or a large ligand, or was on Mo or a silicide.", "A random 162 steps were searched again on PET-MAD alone, about three times as hard and from another seed. In rev-vdW-DF2 its top was over 0.1 eV lower (about 14% of a typical barrier) in 24, and that much higher in 11. Only 10 of the lower ones were converged saddles that lead to the products, and those were at most 0.5 eV lower.", "As a test of the program alone, VASP made r²SCAN+rVV10 single points on the same structures for 1099 steps of smaller fragments without spin. Its barriers differed from our DFT code's by a mean 0.004 eV (0.6% of their mean size), and by at most 0.03."], "outcome": "The top is a saddle that was converged on DFT's forces, with a negative curvature along its mode. DFT relaxations from its two sides gave the structures before and after it. Those could stop at 0.05 eV/Å, so either may be a shelf and no true minimum.", "reaction_energy_eV": {"rev-vdW-DF2": -1.39, "r²SCAN+rVV10": -1.56, "optB88-vdW": -1.38, "RPBE": -1.21, "range": "0.35 eV, 25% of their mean size (0.18 eV without RPBE)", "signs": "agree"}, "in_rev-vdW-DF2": {"apart": {"SiHCl3*": "no bond to the slab", "Cl*": "Cl to 1 Si", "SiHCl2*": "Si to 1 Si"}, "along_the_path": {"before": {"eV_against_the_top_on_the_structures_mesh": -0.62, "parting_Cl1–Si2_Å": 2.06, "bonded": "no bond to the slab"}, "top": {"eV_against_the_top_on_the_structures_mesh": 0.0, "parting_Cl1–Si2_Å": 2.31, "bonded": "Cl to 1 Si"}, "after": {"eV_against_the_top_on_the_structures_mesh": -1.35, "parting_Cl1–Si2_Å": 4.1, "bonded": "Cl to 1 Si; Si to 1 Si"}}, "at_the_top": {"bonds_to_the_slab_Å": {"Cl1–Si(s)": [2.37]}, "own_bonds_Å": {"Cl1–Si2": 2.31, "Si2–H3": 1.52, "Si2–Cl4": 2.05, "Si2–Cl5": 2.06}, "bader_charge_e": -0.25, "bader_charges_e": {"Si2": 2.44, "H3": -0.57, "Cl4": -0.72, "Cl5": -0.72}, "work_function_eV": {"clean": 4.92, "with_it": 4.89}, "largest_move_of_a_slab_atom_Å": 0.15, "wavenumbers_cm-1": "204i 7 28 46 48 95 151 158 214 234 450 557 621 703 1813", "structure_Å": "Cl1 0.00 0.00 2.23; Si2 2.29 -0.02 2.48; H3 3.55 0.02 1.64; Cl4 2.41 1.66 3.65; Cl5 2.41 -1.73 3.62; Si(s) 0.06 -0.08 -0.14"}}, "notes": ["SiHCl3* is taken as it lands from the gas, with no full bond from its Si to the slab. A form with one may be much lower, and may be the one in which it lands on another face.", "In RPBE the reactant lies above the free molecule at this structure, so that method's rates here mean little."], "run_times": ["a search for a fragment's poses with the learned potential PET-MAD (95 atoms): 574 s on 16 vCPUs (AMD EPYC).", "a search for a step's saddles with the learned potential PET-MAD (95 atoms): 1,915 s on 16 vCPUs (AMD EPYC).", "rev-vdW-DF2 search for a saddle and its ends in our DFT code, with the learned potential PET-MAD choosing the steps, 2 runs (95 atoms): 899 to 2,915 s each on 16 vCPUs (AMD EPYC).", "rev-vdW-DF2 relaxation of a slab in our DFT code (90 atoms): 40 s on 16 vCPUs (AMD EPYC).", "rev-vdW-DF2 single point on a slab in our DFT code, with a search for lower electronic states, 3 runs (90 to 95 atoms): 27 to 379 s each on 16 vCPUs (AMD EPYC).", "r²SCAN+rVV10 single point on a slab in our DFT code, with a search for lower electronic states, 2 runs (90 to 95 atoms): 126 to 220 s each on 16 vCPUs (AMD EPYC).", "optB88-vdW single point on a slab in our DFT code, with a search for lower electronic states, 2 runs (90 to 95 atoms): 44 to 79 s each on 16 vCPUs (AMD EPYC).", "RPBE single point on a slab in our DFT code, with a search for lower electronic states, 2 runs (90 to 95 atoms): 29 to 38 s each on 16 vCPUs (AMD EPYC).", "searches for saddles and their ends with a learned potential, and not DFT (95 atoms): 26 s on one shared H100.", "rev-vdW-DF2 force constants of an adsorbate by finite differences in our DFT code (95 atoms): 597 s on 16 vCPUs (AMD EPYC)."]}